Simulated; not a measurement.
{"formula": "Mn2Rh6B", "space_group": "Fm-3m", "property": "altermagnetism and spin splitting", "method": {"name": "r²SCAN", "program": "dft", "known_error": "Its classing of a given order agreed with a second analysis for all 137 antiferromagnets in our tests, so it is as sure as the calculated order and structure."}, "notes": ["The remaining notes are on the crystal's structure and ground state.", "r²SCAN can give a metal moments that are too large, or that the real one lacks, and can choose the wrong order."], "caution": "The crystal's structure or ground state is in some doubt; see the notes after the results.", "structure": {"cell": {"a": 7.839}, "sites": [["Mn", "8c", 0.25, 0.25, 0.25], ["Rh", "24e", 0.2594, 0, 0], ["B", "4a", 0, 0, 0]], "relaxed_in": "r²SCAN", "starting_structure": "a calculated one from the Open Quantum Materials Database"}, "values": {"is_altermagnet": false, "largest_spin_moment_within_a_sphere_μB": 4.06}, "ground_state": {"method": "r²SCAN", "program": "dft", "energy_above_hull_meV_per_atom": 13, "magnetic_order": "antiferromagnetic"}, "notes_on_the_results": {"notes": ["In the calculated order, spins are opposed in 1/3 of the Mn–Mn pairs at 3.92 Å and in 2/3 at 5.54 Å. The real crystal's pattern can be another.", "It isn't an altermagnet, since a translation takes one spin's atoms to the other's, which makes the two spins' bands the same at every k-point. None of the orders that were searched is one.", "The remaining notes are on the crystal's structure and ground state.", "In its magnetic order, a distortion strains the crystal by up to 0.5%, which is averaged out in the structure that is given."]}}